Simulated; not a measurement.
{"formula": "NbMn4Al", "space_group": "F-43m", "property": "electric field gradients and quadrupole couplings", "method": {"name": "r²SCAN", "program": "dft", "known_error": "In our tests on 74 crystals, none a known magnet or with a U, 83 quadrupole couplings lay typically 10% from the measured ones, but small ones can be far off, and in four salts with nearly degenerate d orbitals Fe's Mössbauer splittings were mostly 1.6 to 3 times too large."}, "notes": ["The gradients are for atoms at rest. Vzz is the tensor's principal value of largest size. A coupling is the size of eQVzz/h, for the isotope's tabulated quadrupole moment Q (Stone, IAEA, INDC(NDS)-0833, 2021).", "The gradients are those of the magnetic state, whose order, uneven filling of the orbitals or slight distortion can give a site a gradient or an asymmetry that the structure's symmetry forbids. Where it makes a site's atoms differ, the largest is given. An NQR line leaves out the hyperfine field of that order, which would split it.", "The remaining notes are on the crystal's structure and ground state.", "r²SCAN can give a metal moments that are too large, or that the real one lacks, and can choose the wrong order."], "caution": "Some of these results are doubtful; see the notes after them.", "structure": {"cell": {"a": 6.858}, "sites": [["Nb", "4a", 0, 0, 0], ["Mn", "16e", 0.6236, 0.6236, 0.6236], ["Al", "4c", 0.25, 0.25, 0.25]], "relaxed_in": "r²SCAN", "starting_structure": "a calculated one from the Alexandria database"}, "values": {"sites": {"Nb": {"Vzz_1e21_V_per_m2": -2.43, "asymmetry": 0.0, "isotope": "93Nb", "quadrupole_coupling_size_MHz": 18.8, "highest_NQR_line_MHz": 3.13}, "Mn": {"Vzz_1e21_V_per_m2": -3.17, "asymmetry": 0.84, "Vzz_axis": "at 49° to its shortest bond (to Mn)", "isotope": "55Mn", "quadrupole_coupling_size_MHz": 25.3, "highest_NQR_line_MHz": 6.87}, "Al": {"Vzz_1e21_V_per_m2": -0.32, "asymmetry": 0.0, "isotope": "27Al", "quadrupole_coupling_size_MHz": 1.15, "highest_NQR_line_MHz": 0.345}}}, "ground_state": {"method": "r²SCAN", "program": "dft", "energy_above_hull_meV_per_atom": 86, "magnetic_order": "antiferromagnetic"}, "notes_on_the_results": {"notes": ["By Löwdin's projections, Mn's d orbitals hold 5.87 electrons, and dxy + dx²−y² − (dxz + dyz)/2 − dz² is −0.11, with z along the axis of Vzz. These counts move charge from anions to cations, so they compare only between sites with like neighbours, and to about 0.03 electron. A positive imbalance makes Vzz more positive, but uneven p orbitals, which aren't counted, often outweigh it.", "At Nb and Al, a coarser mesh of k-points may change the gradient by up to a quarter, or by 0.04 × 10²¹ V/m² where it is small.", "Where the asymmetry is near 1, Vzz's sign and axis say little.", "The remaining notes are on the crystal's structure and ground state.", "In its magnetic order, a distortion strains the crystal by up to 0.6% and shifts atoms by up to 0.04 Å, which is averaged out in the structure that is given."]}, "run_times": {"this_property": ["r²SCAN single point with electric field gradients, 2 runs (12 atoms, spin-polarised): 23 s (490 k-points) and 40 s (1,210 k-points) on 16 vCPUs (AMD EPYC).", "r²SCAN single point (12 atoms, 490 k-points, spin-polarised): 21 s on 16 vCPUs (AMD EPYC).", "Together these used 22 vCPU-minutes."]}}